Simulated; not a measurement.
{"step": "Mo(cyclo[C(CHCH3)CHCHCHCHCH])* → Mo* + cyclo[C(CHCH3)CHCHCHCHCH]*", "face": "Mo(110)", "about": "Part of a network of reactions for the thermal atomic layer deposition of Mo on itself. The slab was cut from the crystal at rev-vdW-DF2's lattice (a = 3.149 Å), and is 6.7 Å thick, with its lowest 50% of atoms held. In rev-vdW-DF2's tests of this slab with Cl, CO and an adatom, a finer k-mesh than the energies' moved an energy of adsorption by up to 0.03 eV (1.5%), a wider cell (where the site was the same) by 0.02 eV (0.8%), and more held layers by 0.02 eV (0.9%), where the percentages are of those energies' mean size. ", "method": "Plane-wave PAW DFT in our DFT code. rev-vdW-DF2 made the structures and vibrations, from starts that learned potentials proposed, and r²SCAN+rVV10, optB88-vdW and RPBE are single points on those structures. optB88-vdW is close kin to rev-vdW-DF2, so their agreement shows little, and RPBE has no dispersion, so it binds large fragments too weakly. A star marks what is adsorbed. Each fragment is alone in its cell on a clean face, where a film that grows is crowded and rough. Energies are electronic, with no zero-point energy unless they say so. The slab is Mo64, with its lowest 32 atoms held, in a cell of 1.12 nm² by 25 Å, with a dipole correction. Its k-mesh is 2×2 shifted for structures and 3×3 for energies, which are extrapolated from a Gaussian smearing of 0.2 eV. Each energy had a search for lower electronic states. rev-vdW-DF2's also tested for a magnet, and the other methods have spin only where it found one. Wavenumbers are with the slab held still, so by the reduced mass the stretch of a bond to one of its atoms is too low, by up to about half where that atom is much the lighter. Reactants and products are each at their lowest found, and apart, from runs that aren't among those timed here. Atoms count as bonded within 1.22 times the sum of their covalent radii plus 0.1 Å, and hollows of different stacking aren't told apart.", "search": "The learned potential PET-MAD began 32 scans, and refined the lowest, which it also tried at 24 other places. Another learned potential climbed from 32 copies of the lowest tops. DFT tried 3 of the lowest paths, and a lower one may exist. Moves between sites and conformers are taken to be faster than the step. One calculator jumped between all these structures, which is the likely cause of any warning on its trajectory's energy.", "known_errors": ["Against 15 barriers of small molecules on Ru, Rh, Ir and NiAl, derived from measurements (three are those of functionals that match molecular beams, one of them RPBE), the mean absolute error was 0.41 eV (46% of the mean size) in rev-vdW-DF2, 0.50 (55%) in r²SCAN+rVV10, 0.35 (39%) in optB88-vdW and 0.16 (18%) in RPBE. On average rev-vdW-DF2 put the 7 from the gas 0.56 eV (77%) too low, the 5 splittings on the surface 0.29 eV (31%) too low and the 3 recombinations 0.28 eV (22%) too high. In rev-vdW-DF2, 29 differences between them of over 0.2 eV (0.87 on average) were 58% off, and 86% had the right sign. So rev-vdW-DF2 missed our pass mark (0.2 eV and 25%, with differences under 50% off and 85% right in sign). RPBE met it. Trends between faces are barely tested. No measured case had a halogen, a precursor or a large ligand, or was on Mo or a silicide.", "In all 26 whole reactions that were checked against tabulated enthalpies (of metal halides, carbonyls and RuO₄), all four methods put the way from the gaseous precursor to the film too far uphill, by a mean 1.6 to 1.9 eV a molecule (47% to 57% of the mean size). Their spread doesn't show this error, and how it's shared among the steps is unknown.", "A random 162 steps were searched again on PET-MAD alone, about three times as hard and from another seed. In rev-vdW-DF2 its top was over 0.1 eV lower (about 14% of a typical barrier) in 24, and that much higher in 11. Only 10 of the lower ones were converged saddles that lead to the products, and those were at most 0.5 eV lower.", "As a test of the program alone, VASP made r²SCAN+rVV10 single points on the same structures for 1099 steps of smaller fragments without spin. Its barriers differed from our DFT code's by a mean 0.004 eV (0.6% of their mean size), and by at most 0.03."], "outcome": "The top is a saddle that was converged on DFT's forces, with a negative curvature along its mode. DFT relaxations from its two sides gave the structures before and after it. Those could stop at 0.05 eV/Å, so either may be a shelf and no true minimum.", "top_above_the_reactants_eV": {"rev-vdW-DF2": 0.58, "r²SCAN+rVV10": 0.63, "optB88-vdW": 0.49, "RPBE": 0.49, "range": "0.14 eV, 26% of their mean size (0.14 eV without RPBE)"}, "reaction_energy_eV": {"rev-vdW-DF2": -0.16, "r²SCAN+rVV10": -0.16, "optB88-vdW": -0.22, "RPBE": -0.3, "range": "0.14 eV, 67% of their mean size (0.06 eV without RPBE)", "signs": "agree"}, "rates": {"about": "By transition-state theory, at kT/h over the highest in free energy of the top and the two sides, with no tunnelling, diffusion or count of equivalent paths. Where two fragments meet, a constant is per site, and is to be multiplied by both coverages. The adsorbate's atoms vibrate harmonically on a rigid slab, with imaginary modes and those under 50 cm⁻¹ raised to that, which understates the entropy of what is loosely bound.", "°C": [200, 300, 400], "forward": {"rev-vdW-DF2_zero_point_change_to_the_top_eV": -0.01, "rev-vdW-DF2_prefactor_over_the_top_at_300_°C_per_s": "1.2e+13", "log10_rate_constant_per_s": {"rev-vdW-DF2": [7.0, 8.1, 8.9], "r²SCAN+rVV10": [6.5, 7.7, 8.5], "optB88-vdW": [8.0, 8.9, 9.6], "RPBE": [8.0, 8.9, 9.6], "range": [1.5, 1.2, 1.1], "range_without_RPBE": [1.5, 1.2, 1.1]}}, "backward": {"rev-vdW-DF2_zero_point_change_to_the_top_eV": -0.03, "rev-vdW-DF2_prefactor_over_the_top_at_300_°C_per_s": "5.2e+12", "log10_rate_constant_per_s": {"rev-vdW-DF2": [5.2, 6.5, 7.5], "r²SCAN+rVV10": [4.6, 6.1, 7.1], "optB88-vdW": [5.4, 6.7, 7.6], "RPBE": [4.6, 6.1, 7.1], "range": [0.8, 0.6, 0.5], "range_without_RPBE": [0.8, 0.6, 0.5]}}}, "in_rev-vdW-DF2": {"apart": {"Mo(cyclo[C(CHCH3)CHCHCHCHCH])*": "Mo to 4 Mo; C to 1 Mo (×4); H to 1 Mo; C to 2 Mo (×4)", "Mo*": "Mo to 4 Mo", "cyclo[C(CHCH3)CHCHCHCHCH]*": "H to 1 Mo; C to 2 Mo (×3); C to 1 Mo (×4)"}, "along_the_path": {"before": {"eV_against_the_top_on_the_structures_mesh": -0.04, "parting_Mo1–C6_Å": 2.6, "bonded": "Mo to 4 Mo; C to 1 Mo (×4); C to 2 Mo (×3)"}, "top": {"eV_against_the_top_on_the_structures_mesh": 0.0, "parting_Mo1–C6_Å": 2.98, "bonded": "Mo to 4 Mo; C to 1 Mo (×4); C to 2 Mo (×3)"}, "after": {"eV_against_the_top_on_the_structures_mesh": -0.16, "parting_Mo1–C6_Å": 3.79, "bonded": "Mo to 4 Mo; C to 2 Mo (×3); C to 1 Mo (×4)"}}, "at_the_top": {"bonds_to_the_slab_Å": {"Mo1–Mo(s)": [2.38, 2.4, 2.65, 2.99], "C6–Mo(s)": [2.4], "C8–Mo(s)": [2.21], "C9–Mo(s)": [2.44, 2.5], "C11–Mo(s)": [2.51], "C13–Mo(s)": [2.26], "C15–Mo(s)": [2.39, 2.5], "C17–Mo(s)": [2.33, 2.69]}, "own_bonds_Å": {"C2–C6": 1.52, "C6–C8": 1.49, "C8–C9": 1.46, "C9–C11": 1.47, "C11–C13": 1.42, "C13–C15": 1.45, "C8–C17": 1.45, "C15–C17": 1.49}, "bader_charge_e": -1.4, "bader_charges_e": {"Mo1": -0.07, "C2": 0.02, "C6": -0.21, "C8": -0.13, "C9": -0.26, "C11": -0.17, "C13": -0.16, "C15": -0.26, "C17": -0.24}, "work_function_eV": {"clean": 4.84, "with_it": 3.84}, "d_band_centre_of_the_bonded_atoms_when_clean_eV": -0.21, "largest_move_of_a_slab_atom_Å": 0.17, "wavenumbers_cm-1": "37i 69 84 109 131 176 217 236 249 269 281 305 353 381 413 483 514 547 625 662 697 735 782 796 829 849 891 928 952 972 1015 1052 1060 1098 1127 1208 1249 1276 1324 1341 1358 1366 1403 1411 1421 2702 2820 2862 2876 2899 2959 2990 3045 3090", "structure_Å": "Mo1 0.00 0.00 1.83; C2 -2.07 2.73 3.10; H3 -2.30 3.67 2.56; H4 -2.54 2.81 4.10; H5 -0.97 2.74 3.22; C6 -2.52 1.48 2.36; H7 -2.13 0.56 2.86; C8 -4.00 1.31 2.26; C9 -4.88 2.45 2.10; H10 -4.46 3.43 2.39; C11 -6.33 2.31 2.28; H12 -6.88 3.16 2.70; C13 -6.88 1.01 2.41; H14 -7.86 0.86 2.85; C15 -6.06 -0.13 2.04; H16 -6.46 -1.11 2.37; C17 -4.58 0.00 2.04; H18 -4.00 -0.88 2.37; Mo(s) -1.61 1.26 0.15; Mo(s) -0.73 -1.37 0.02; Mo(s) 1.10 1.19 0.06; Mo(s) 1.97 -1.39 0.05; Mo(s) -4.28 1.23 0.07; Mo(s) -5.26 3.79 0.03; Mo(s) -7.07 1.17 0.16; Mo(s) -6.19 -1.39 0.02; Mo(s) -3.44 -1.38 0.03"}}, "doubts": ["Some of these results are doubtful; see the notes after them."], "notes_on_the_results": {"doubts": ["Mo(cyclo[C(CHCH3)CHCHCHCHCH])* has a ring that lies on the slab, and holds its Mo by only one carbon, so it's well on the way to splitting."]}, "run_times": ["a search for a fragment's poses with the learned potential PET-MAD (82 atoms): 273 s on 16 vCPUs (AMD EPYC).", "a search for a step's saddles with the learned potential PET-MAD (82 atoms): 936 s on 16 vCPUs (AMD EPYC).", "rev-vdW-DF2 search for a saddle and its ends in our DFT code, with the learned potential PET-MAD choosing the steps (82 atoms): 712 s on 16 vCPUs (AMD EPYC).", "rev-vdW-DF2 relaxation of a slab in our DFT code (64 atoms): 29 s on 16 vCPUs (AMD EPYC).", "rev-vdW-DF2 single point on a slab in our DFT code, with a search for lower electronic states, 3 runs (64 to 82 atoms): 20 to 281 s each on 16 vCPUs (AMD EPYC).", "r²SCAN+rVV10 single point on a slab in our DFT code, with a search for lower electronic states, 2 runs (64 to 82 atoms): 166 to 222 s each on 16 vCPUs (AMD EPYC).", "optB88-vdW single point on a slab in our DFT code, with a search for lower electronic states, 2 runs (64 to 82 atoms): 41 to 58 s each on 16 vCPUs (AMD EPYC).", "RPBE single point on a slab in our DFT code, with a search for lower electronic states, 2 runs (64 to 82 atoms): 44 to 45 s each on 16 vCPUs (AMD EPYC).", "searches for saddles and their ends with a learned potential, and not DFT (82 atoms): 21 s on one shared H100.", "rev-vdW-DF2 force constants of an adsorbate by finite differences in our DFT code, 3 runs (82 atoms): 447 to 850 s each on 16 vCPUs (AMD EPYC)."]}